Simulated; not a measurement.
{"formula": "SrCu2Ga", "space_group": "Pmmn", "property": "orbital make-up of the electronic states", "method": {"name": "r²SCAN, with Löwdin's projections of the states", "program": "our DFT code", "known_error": "In our tests on 61 crystals, our DFT code and VASP agreed within 0.05 eV on a centre and 1 point on a share nine times in ten, but another choice of orbitals often changes a share by 10 to 60% of itself, and typically moves a centre by 0.1 eV, or by 0.3 for an early metal's d and 0.7 for a metal's p."}, "notes": ["Our DFT code projects the states on free atoms' orbitals, made orthogonal by Löwdin's method, and our own script averages over energy, so counts and shares are approximate.", "A shell's centre is the mean energy of the middle 80% of its filled states, over all its element's atoms, and its marks are the means around their 10% and 90% points. Its count includes its share of the bonds, so a formally empty shell has one too.", "Energies are from the Fermi level, and states are counted down to −12 eV, or −17 for Ga 4s and Ga 4p. A shell may have gaps between its marks, so its centre is a mean and needn't be a level. Weight in a distant band can pull a mark far out, and the centre too.", "Densities of states are of both spins, and are converged to about 5%, except beside narrow peaks and in dips. Those at the Fermi level are averaged over about 0.1 eV, so beside a steep edge they take in its tail.", "The rest of the states lies in shells that aren't named, such as most elements' outer s, or in no orbital, as between the atoms. Most metals' empty p shells aren't projected on, so their neighbours' counts and shares take in part of that weight.", "The empty d shell of Sr is projected on for the shares, and not for the counts.", "The d shell of Sr is wide enough to take in part of the neighbours' states, so its weight at the Fermi level can be too high."], "values": {"filled_shells": {"Cu 3d": {"electrons_per_atom": 9.8, "centre_eV": -3.15, "lower_mark_eV": -4.0, "upper_mark_eV": -2.3}, "Ga 4s": {"electrons_per_atom": 1.4, "centre_eV": -6.58, "lower_mark_eV": -8.4, "upper_mark_eV": -1.9}, "Ga 4p": {"electrons_per_atom": 3.2, "centre_eV": -2.37, "lower_mark_eV": -5.0, "upper_mark_eV": -0.3}}, "states_at_the_fermi_level_per_eV_per_atom": 0.46, "mean_states_per_eV_per_atom_in_ranges_from_the_fermi_level": {"−1.5 to 0 eV": 0.44, "−0.3 to 0 eV": 0.61, "0 to 0.3 eV": 0.36, "0 to 1.5 eV": 0.45}, "shares_at_the_fermi_level_percent": {"Ga 4p": 38, "Sr 4d": 28, "Cu 3d": 14, "Ga 4s": 2, "the rest": 18}, "states_at_the_fermi_level_per_eV_per_atom_of_its_element": {"Sr 4d": 0.52, "Cu 3d": 0.13, "Ga 4s": 0.037, "Ga 4p": 0.69}}, "structure": {"origin_choice": 2, "cell": {"a": 4.243, "b": 6.664, "c": 5.828}, "sites": [["Sr", "2a", 0.25, 0.25, 0.1137], ["Cu", "4e", 0.25, 0.0599, 0.5927], ["Ga", "2b", 0.25, 0.75, 0.3525]], "relaxed_in": "r²SCAN", "starting_structure": "a calculated one from the Alexandria database"}, "ground_state": {"method": "r²SCAN", "program": "our DFT code", "energy_above_hull_meV_per_atom": 16, "magnetic_order": "none"}, "notes_on_the_results": {"notes": ["Within 1.5 eV of the Fermi level the density of states, per eV and atom and averaged over about 0.1 eV, is highest (0.67) at +1.40 eV. Within 1.5 eV of the Fermi level it is lowest (0.31) at +0.35 eV.", "The remaining notes are on the crystal's structure and ground state.", "The crystal lies 16 meV per atom above another structure of this formula, a measured one (COD 1524375) in space group R-3m."]}, "run_times": {"this_property": ["Our DFT code, r²SCAN single point with density of states, 2 runs (8 atoms, 324 k-points, 1,760-point k-mesh for the density of states): 22 to 31 s each on 16 vCPUs.", "Of these, the runs added for the analysis of the shells (methods run: r²SCAN) used 5.9 vCPU-minutes.", "Of these, the runs added for the analysis of the Fermi level (methods run: r²SCAN) used 8.3 vCPU-minutes.", "A calculation may also rest on runs that weren't added for it."]}}